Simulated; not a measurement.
{"formula": "MgHgSe2", "space_group": "P3m1", "property": "point defect", "of": {"defect": "Mg vacancy"}, "method": {"name": "r²SCAN+rVV10 supercell at one k-point, searched from several starting structures in PBEsol, corrected for its size, and set against HSE06's band edges", "program": "VASP 6.6.1, with our DFT code for the band edges and the permittivity, and pydefect 0.10.1 for the correction", "known_error": "This sort of defect wasn't checked systematically, but donors' levels deeper than 0.1 eV were 0.4 eV from measured ones on average, and anion vacancies' 0.6 eV, and localised holes were up to 0.8 eV too deep; formation energies were 0.5 eV off for Schottky and Frenkel pairs, nearly all in halides, and a like calculation of neutral oxygen vacancies was 0.8 eV off."}, "notes": ["Charges from +4 to −2 were calculated, in a supercell of 48 atoms whose images lie 11.0 Å apart. There, at one mean-value k-point, away from Γ, VASP relaxed 35 defect structures with PBEsol, and then, with r²SCAN+rVV10, the best at each charge that the defect held. A relaxation stops, often at its first step in the second functional, once it is predicted to gain under 4 meV more in the first or 8 meV in the second, and that gain is counted. One that runs out of steps may have up to 50 meV left. The size correction (after Kumagai and Oba) uses a static permittivity of 10.8 to 13.1 by axis.", "At a charge of 0 or above, the vacancy's holes can bond the anions around it in many ways. So further starting structures brought those anions together, or moved one towards the empty site. The most promising new structures, if any, were also relaxed in r²SCAN+rVV10, and count where it finds them clearly lower. A still lower one isn't ruled out.", "The remaining notes are on the crystal's structure and ground state.", "Without spin–orbit coupling, a narrow gap in r²SCAN+rVV10 of a compound of Sb, Te, Hg or Tl can be too wide as well as too narrow."], "caution": "Some of these results are doubtful; see the notes after them.", "structure": {"cell": {"a": 4.279, "c": 6.94}, "sites": [["Mg", "1a", 0, 0, 0], ["Hg", "1b", "1/3", "2/3", 0.4892], ["Se", "1a", 0, 0, 0.6283], ["Se", "1b", "1/3", "2/3", 0.106]], "relaxed_in": "r²SCAN+rVV10", "starting_structure": "a calculated one from the Open Quantum Materials Database"}, "values": {"host_band_gap_eV": 1.15, "stable_charges": [2, -1, -2], "transition_levels": [{"charges": "+2/-1", "above_valence_band_eV": 0.39, "below_conduction_band_eV": 0.76}, {"charges": "-1/-2", "above_valence_band_eV": 0.63, "below_conduction_band_eV": 0.51, "kind": "hole localised at the defect"}], "formation_energy_with_fermi_level_at_valence_band_top_eV": {"+4": 2.03, "+3": 1.5, "+2": 1.05, "+1": 1.72, "0": 2.13, "-1": 2.21, "-2": 2.84}, "formation_energy_with_fermi_level_in_mid_gap_eV": 1.64, "growth_for_these_energies": {"favours_the_defect": "most", "chemical_potentials_from_elements_at_0_K_eV": {"Mg": -2.88}, "in_equilibrium_with": ["the phases into which the crystal would decompose, in its place", "solid MgSe from the Materials Project", "solid MgSe₂ from the Materials Project"]}, "opposite_growth": {"chemical_potentials_from_elements_at_0_K_eV": {"Mg": -2.44}, "in_equilibrium_with": ["the phases into which the crystal would decompose, in its place", "elemental Hg", "solid HgSe from the Materials Project", "solid MgSe from the Materials Project"], "adds_to_formation_energy_eV": 0.44}, "unpaired_electrons": {"+2": 0, "-1": 1, "-2": 0}, "capture_of_a_carrier": {"charge_before": -1, "captures": "electron", "zero_phonon_line_eV": 0.52, "relaxation_energy_eV": 0.51, "mean_phonon_energy_meV": 22, "huang_rhys_factor": 23.5, "classical_barrier_to_nonradiative_capture_eV": 0.0, "emission_peak_if_radiative_eV": null, "emission_width_at_300_K_eV": null}}, "ground_state": {"method": "r²SCAN+rVV10", "program": "our DFT code", "energy_above_hull_meV_per_atom": 38, "magnetic_order": "none"}, "notes_on_the_results": {"notes": ["Aligned by the mean electrostatic potential, HSE06's valence-band top lies 0.27 eV below r²SCAN+rVV10's, and its conduction-band bottom 0.22 eV above r²SCAN+rVV10's, whose gap is 0.66 eV with the supercell's settings. These values leave out spin–orbit coupling, which narrows the ground state's gap by 0.09 eV. Unless it is said below, a deep level stays put while those edges move, so its depth changes by that edge's shift.", "The level (+2/−1) takes more than one electron at once (negative U), and there the charge +1 lies 0.29 eV higher and 0 lies 0.30 eV higher. At the level (−1/−2) the hole is localised on a single Se (one with 1 Hg and 2 Mg neighbours). Its energy is taken from the orbital that it empties, in the distorted cell with that orbital filled, since r²SCAN would spread it out, and moves with the valence-band top from r²SCAN to HSE06.", "At a charge of −2, its 4 nearest Se (at first 2.58 Å away) move about 0.15 Å inwards. At a charge of +2, one Se atom nearby moves 2.4 Å, into the empty site, and then has 2 Se at 2.41 Å. At a charge of −1 the defect has the localised hole. 72% of its orbital is on one Se. The Se's 2 bonds to Mg, of 2.52 Å, lengthen by 0.09 Å, and its bond to Hg, of 2.56 Å, lengthens by 0.16 Å. The Se moves 0.44 Å relative to those neighbours.", "At a charge of 0 it or the atoms near it can rearrange, but the best such structure that was found misses being stable by 0.30 eV where it comes nearest: its 4 nearest Se (at first 2.58 Å away) move by 0.1 to 0.7 Å inwards, and two Se have formed a bond of 2.43 Å.", "These energies put the crystal 38 meV per atom above its competing phases of other formulas, so it is taken as level with them, which narrows the chemical potentials' range or fixes them.", "At a charge of −1 the defect can capture an electron from the conduction-band bottom, which frees 0.52 eV. The atoms then move, by 8.1 amu^½ Å in mass-weighted distance, and give 0.51 eV to phonons, so the emission peaks at 0.00 eV. Of that relaxation, 0.12 eV is the correction for the cell's size, mostly for the ions' polarisation beyond it. The motion and its forces are only those within the cell. By the forces that set off that motion, the phonons' mean energy is 22 meV, and so the Huang–Rhys factor is 24. That makes the band 0.25 eV wide at half its height in the cold, and 0.39 eV at 300 K. The two states' parabolas cross 0.00 eV up, which is the classical barrier to capture without light. Any error in HSE06's gap passes into these energies. Stiff modes rule the phonons' mean energy, so the Huang–Rhys factor is a lower bound. By these energies so much of what the capture frees goes to phonons that it would hardly give light, so its peak and width are only for information. In our tests in GaN, this method's emission peaks were 0.15 to 0.9 eV too low.", "The size correction reaches 1.5 eV, so the energy at a charge of +4 is less sure. Only the nearest neighbours are listed, so longer bonds may be left out.", "Another form of this crystal is 3 meV per atom lower, so this one may be unstable to a distortion that this supercell can't hold."]}, "run_times": {"this_property": ["Our DFT code, r²SCAN single point, 2 runs (4 atoms): 5 s (108 k-points) and 10 s (450 k-points) on 4 vCPUs (AMD EPYC).", "Our DFT code, r²SCAN single point with band energies, 2 runs (4 atoms, 243 k-points): 5 s (bands at 4 k-points) and 13 s (bands at 173 k-points) on 4 vCPUs (AMD EPYC).", "Our DFT code, HSE06 single point (4 atoms, 196 k-points): 22 s on 16 vCPUs (AMD EPYC).", "Our DFT code, r²SCAN single point with band energies (4 atoms, 240 k-points, bands at 4 k-points): 7 s on 4 vCPUs (AMD EPYC).", "Our DFT code, r²SCAN DFPT Γ-point phonons, permittivity and Born charges with their ground state (4 atoms, 450 k-points, further k-points of its own for the field's response): 26 s on 16 vCPUs (AMD EPYC).", "pydefect, finite-size charge corrections, 40 runs: 1 to 4 s each on 4 vCPUs, summing to 92 s.", "Its runs, timed or not, include those on the perfect crystal, and any on an element, but not those behind its hull of competing phases."]}}